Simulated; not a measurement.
{"formula": "PbFeBrCl4", "space_group": "P-1", "property": "magnetic ground state among collinear orders", "method": {"name": "r²SCAN+U+rVV10 (U = 2.5 eV on Fe)", "program": "dft", "known_error": "On oxides and halides with a U in our tests, it told rightly whether a magnet has a net moment or is an antiferromagnet in 158 of 184, missed measured ordered moments by 0.3 μB on average, and gave an order to 10 of 11 that really have none. Its competing phases and elements may have used any of our builds. Put on one zero, their energies agreed within 0.13 meV per atom in nine of ten, but about one magnetic run in fifty ended in another state."}, "notes": ["The moments are spins alone, and a site's is that within a sphere whose radius is about 0.4 of its atom's shortest bond.", "A label such as Cl2 counts that element's sites, in the structure's order.", "The values with spin–orbit coupling rest on a further run, with no atom moved and the spins started along c. All the others leave it out.", "In our tests on five chlorides and bromides, the gap in r²SCAN with a U was up to 1.5 eV too narrow."], "caution": "Some of these results are doubtful; see the notes after them.", "values": {"magnetic_order": "antiferromagnetic", "kind_of_order_is_decided_in_this_method": true, "net_moment_μB_per_formula_unit": 0.0, "site_moments_μB": {"Fe": [3.88, -3.88], "Cl2": [0.15, -0.15], "Cl3": [0.16, -0.16], "Cl1": [0.12, -0.12], "Cl4": [0.11, -0.11]}, "with_spin_orbit": {"sizes_of_spin_moments_μB": {"Fe": 3.87, "Cl": 0.14}}, "without_it_on_the_same_k_points": {"sizes_of_spin_moments_μB": {"Fe": 3.88, "Cl": 0.14}}, "list_of_orders": [{"order": "the ground state's order (spins opposed in all of the Fe–Fe pairs at 4.84 Å, none at 5.20 Å, none at 5.26 Å and all at 6.98 Å)", "energy_meV_per_magnetic_atom": -4.6}, {"order": "spins opposed in none of the Fe–Fe pairs at 4.84 Å, none at 5.20 Å, none at 5.26 Å and all at 6.98 Å", "energy_meV_per_magnetic_atom": -3.2}, {"order": "spins opposed in all of the Fe–Fe pairs at 4.84 Å, none at 5.20 Å, none at 5.26 Å and none at 6.98 Å", "energy_meV_per_magnetic_atom": -2.9}, {"order": "spins opposed in none of the Fe–Fe pairs at 4.84 Å, none at 5.20 Å, all at 5.26 Å and all at 6.98 Å", "energy_meV_per_magnetic_atom": -2.7}, {"order": "parallel spins", "energy_meV_per_magnetic_atom": 0}]}, "structure": {"cell": {"a": 6.981, "b": 7.89, "c": 8.057, "alpha": 74.55, "beta": 86.67, "gamma": 76.93}, "sites": [["Pb", "2i", 0.1662, 0.1949, 0.3843], ["Fe", "2i", 0.4398, 0.3231, 0.7853], ["Br", "2i", 0.0818, 0.9972, 0.7237], ["Cl", "2i", 0.1972, 0.5194, 0.6209], ["Cl", "2i", 0.2998, 0.1801, 0.0131], ["Cl", "2i", 0.3155, 0.5724, 0.1579], ["Cl", "2i", 0.4556, 0.8487, 0.4003]], "relaxed_in": "r²SCAN+U+rVV10 (U = 2.5 eV on Fe)", "starting_structure": "a calculated one from the Alexandria database"}, "ground_state": {"method": "r²SCAN+U+rVV10", "program": "dft", "energy_above_hull_meV_per_atom": 73}, "notes_on_the_results": {"notes": ["By their coarse meshes of k-points, the list's energies can be several meV off.", "The crystal's relaxation began in space group C2/m with 14 atoms in the primitive cell, and didn't keep that symmetry.", "Spins are opposed in all of the Fe–Fe pairs at 4.84 Å and in none at 5.20 Å. The spins form (101) layers 2.3 to 2.8 Å apart, two up and two down.", "This is the lowest state found from 33 collinear starts. The list's distances and energies, per Fe, are from rougher runs with fewer k-points, on one structure close to the final one. With the two compared states relaxed and with the full k-points, this state lies 4.6 meV per Fe below parallel spins. The list leaves out further states.", "Parallel spins end 67 meV per Fe lower from a later start than from their first one, which may come from another structure, other moments or another filling of the orbitals."]}}